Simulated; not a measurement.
{"subject": "wurtzite CdSe with I on 6.25% of the Se sites (1.1×10²¹ cm⁻³)", "series": ["Dopants on 6.25% of the Se sites of wurtzite CdSe (1.1×10²¹ cm⁻³)", "I on Se in wurtzite CdSe"], "host": {"name": "wurtzite CdSe", "space_group": "P6_3mc", "conventional_vectors_ang": {"a": [2.158, 3.738, 0.0], "b": [2.158, -3.738, 0.0], "c": [0.0, 0.0, -7.043]}, "about": "Its lattice was relaxed beforehand in our DFT code, with r²SCAN+rVV10.", "conduction_edge_at": "Γ", "valence_edge_at": "Γ"}, "cell": {"about": "One neutral dopant in a periodic cell with the undoped lattice, so the dopants form an ordered array, all of them substitutional, with no pairs, clusters or compensating defects. It doesn't show whether so much can be dissolved, or how much of it would be active in a real sample. In particular, one neutral dopant can't form a negative DX centre by taking another's electron.", "formula": "Cd16Se15I", "nearest_dopants_apart_ang": 8.6, "vectors_ang": [[4.316, -7.476, 0.0], [-4.316, -7.476, 0.0], [0.0, 0.0, -14.086]]}, "structure": {"method": "r²SCAN in VASP 6.6.1 (our patched build), on a k-mesh of 3×3×3, through Γ, with our own optimiser. PBEsol first relaxed 6 starts with no symmetry in a cell of 72 atoms: the dopant on its site, with its neighbours moved out or in, with a bond broken in either of two ways, and shaken. r²SCAN then relaxed the lowest few there, each with the symmetry that it nearly had, and the best once more with no symmetry and a bond stretched. The lowest, and up to three others that might be lower at this concentration, were then relaxed in this cell. A form with less symmetry is taken only if it's lower by about 0.03 eV. In r²SCAN, a dopant whose valence differs from the replaced atom's began with a moment, and unless one is given lost it, or was lower without it. A hybrid's own relaxation, which wasn't run, might trap a carrier that this leaves free.", "site": "Se site, beside 4 Cd", "point_group": "3m", "keeps_the_site's_symmetry": true, "dopant's_move_ang": 0.06, "bonds_ang": ["Cd 2.955", "Cd 2.955", "Cd 2.955", "Cd 3.026"], "the_replaced_atom's_bonds_ang": ["Cd 2.641", "Cd 2.641", "Cd 2.641", "Cd 2.646"], "atoms_near_the_dopant_ang": ["I 0.000 0.000 0.000", "Cd 0.000 2.767 1.038", "Cd -2.396 -1.384 1.038", "Cd 2.396 -1.384 1.038", "Cd 0.000 0.000 -3.026"]}, "lattice_strain": {"method": "r²SCAN in VASP 6.6.1 (our patched build): the doped cell's stress, less the undoped cell's and corrected for the plane waves' cutoff and the forces left on its atoms, over the host's stiffness. This is the strain that would free the cell, to first order, averaged over the dopant's orientations. It includes the free carriers' own effect. The bands below are at the undoped lattice, and the gap's further change is the undoped host's under this strain, in r²SCAN.", "known_error": "Against measured lattices, for 17 dopants in Si, Ge, diamond, GaAs, GaSb and two oxides, the median error in the strain over the dopants' density was 0.25 Å³, or 9%, with every sign right, which passed our check. In those oxides, Nb's in SrTiO₃ was 1% too large, and Sn's in In₂O₃ 37% too small. It has no layered host.", "mean_linear_strain_percent": 0.935, "by_axis_percent": {"across c": 0.814, "along c": 1.177}, "linear_strain_over_the_dopants'_density_ang3": 8.5, "gap's_further_change_eV": -0.074}, "bands": {"method": "Each method is a self-consistent run in VASP 6.6.1 (our patched build) on the structure above, with a Gaussian smearing of 0.08 eV and no spin–orbit coupling. Our own script unfolds its orbitals by projecting them on the host's Bloch states. A doped cell's band edge is where most of the weight of the host's edge state has gone, so the dopant's own states may lie in the gap beyond it. Where the dopant splits degenerate states, an edge or valley is the mean of those that fold onto one k-point of the cell. Changes are from the same cell with no dopant, and an edge's own shift is against the mean potential at the cores of the host's atoms beyond the dopant's neighbours. A share on an atom is that of the weight within all the atoms' spheres. Carriers count as free where over half of their orbital (or 35%, if that gives a whole number of them) lies on the host's few states nearest the edge, or nearly all on its nearest dozen, and the edge itself holds some. Two filled orbitals that share one such state evenly count as one. The plane waves reach 330 eV, with the PAW files Cd_GW, I_GW and Se_GW. The undoped host's Fermi surface for that many carriers comes from fine k-meshes of its primitive cell, in the same method, at 0 K, and gives the rigid bands' values. The unfolded band's shift and slope at one pair of k-points then give the values with the dopant, and those with the same carriers in a uniform background in its place. Those points lie away from the array's Bragg planes, on HSE06's surface for the nearest of 0.5, 1, 2 or 3 carriers in the cell. An ordered array also slows an orbital just by mixing in the host's states that it folds nearby, as a random alloy wouldn't. So the slope is divided by that which the same mixture of up to 14 of the nearest would have in the rigid bands. The Fermi level and the edges keep the array's repulsion between those states, except among nearly level ones, whose mean is taken. The optical mass is ne²/ε₀ωp², with ωp unscreened, so a measured plasma edge lies lower by about √ε∞. It has no enhancement by phonons. None of these functionals has the carriers' dynamical screening, which narrows a real doped crystal's gap, and only the hybrid has part of their exchange. The absorption edge is the lowest vertical transition that the carriers don't block, whether or not it's allowed, with no excitons or band tails. The band that holds no carriers is taken to shift as its edge does. The array folds host states near the conduction edge onto each other, and the dopant's self-consistent potential mixes them. The scattering potential is the root-mean-square matrix element between those that first become nearly level, about 0.98 eV from the edge and 0.45 Å⁻¹ apart, times the cell's volume. Where a second band is nearly level at the same wavevector, the mean includes the element with it too, which may be zero by symmetry. In the Born approximation the rate of scattering between them goes as its square. It isn't a mobility, and says nothing of scattering between other states. It's left out where the dopant mixes them strongly with further levels.", "known_error": "The masses missed our check against measured plasma energies: for 10 pairs of host and dopant, HSE06's median error was 32%, and the meta-GGAs' 19 to 34%. In HSE06, Mo in In₂O₃ got no mass, and counts as a miss. P in Ge was within 1%, Sn in In₂O₃ about 10% too light, C in GaAs 45% too heavy, and Nb in SrTiO₃ 65% too light. Two labs' masses for Al in ZnO themselves differ by a factor of 1.8. The rise of the absorption edge, or of the Fermi level over the valence edge, missed our check: for 10 donors in oxides and GaN, HSE06's was always above the measured one, by a median of 0.24 eV, or 82%, and the meta-GGAs' by 0.23 to 0.29 eV. It had the right order in 39 of the 41 pairs of one lab's samples that differ by over 0.05 eV. The gap's narrowing by carriers missed our check: for Si in β-Ga₂O₃ and Zn in GaAs, HSE06 gave only about 12% of that inferred from measurements, and the meta-GGAs about 5%. In our tests on F in ZnO and Al in Si, a cutoff of 620 eV with finer grids moved the meta-GGAs' change of gap, Fermi level and mass by at most 1%. For Al in 54 atoms of Si, a finer k-mesh moved HSE06's by 3%, 1% and under 1%. The array's shape matters. For 147 dopants in two shapes of cell, scaled to one concentration, r²SCAN's change of gap differed by a median of 0.012 eV (28% of it), and for one in ten by over 0.04 eV, or more than its own size. Between two shapes of cell, for 120 donors and acceptors in r²SCAN, the dopant's effect on the Fermi level differed by a median of 0.006 eV (2% of its depth), and for one in ten by over 0.04 eV (9%). Its effect on the mass differed by under 4% of the mass for nine in ten.", "HSE06, a screened hybrid": {"k_mesh": "2×2×2, shifted off Γ", "spin": "It was run without spin.", "outcome": "Each dopant gives 1 free electron to the host's conduction band, or 1.1×10²¹ cm⁻³.", "undoped_gap_eV": 1.565, "gap_change_eV": -0.094, "conduction_edge": {"shift_eV": -0.142, "weight_kept_percent": 98, "on_the_dopant_percent": 1.6}, "valence_edge": {"shift_eV": -0.048, "weight_kept_percent": 90, "on_the_dopant_percent": 1.0}, "free_electrons": {"with_the_dopant": {"fermi_level_above_the_conduction_edge_eV": 1.552, "fermi_level_above_the_valence_edge_eV": 3.023, "absorption_edge's_rise_eV": 1.529, "optical_mass_in_electron_masses": 0.437, "unscreened_plasma_energy_eV": 1.86}, "undoped_in_a_uniform_background": {"gap_change_eV": -0.128, "fermi_level_above_the_conduction_edge_eV": 1.591, "absorption_edge's_rise_eV": 1.534, "optical_mass_in_electron_masses": 0.432, "unscreened_plasma_energy_eV": 1.87}, "undoped_with_rigid_bands": {"fermi_level_above_the_conduction_edge_eV": 1.535, "absorption_edge's_rise_eV": 1.606, "optical_mass_in_electron_masses": 0.442, "optical_mass_by_axis": {"across c": 0.453, "along c": 0.422}, "unscreened_plasma_energy_eV": 1.85, "states_at_the_fermi_level_per_eV_cm3": 2e+21}}, "band_at_the_fermi_surface": {"slope_over_the_undoped_band's": 1.01, "with_only_the_seven_nearest_put_down_to_the_array": 1.01, "with_the_array's_own_slowing": 0.99, "weight_kept_percent": 95, "on_the_dopant_percent": 2.5, "mostly_in_its_shell": "p", "on_the_replaced_atom_when_undoped_percent": 3.4}, "scattering_potential_for_electrons_eV_ang3": 16.0}, "r²SCAN, a meta-GGA": {"k_mesh": "6×6×6, shifted off Γ", "spin": "It was run without spin.", "outcome": "Each dopant gives 1 free electron to the host's conduction band, or 1.1×10²¹ cm⁻³.", "undoped_gap_eV": 1.12, "gap_change_eV": -0.01, "conduction_edge": {"shift_eV": -0.054, "weight_kept_percent": 98, "on_the_dopant_percent": 1.5}, "valence_edge": {"shift_eV": -0.044, "weight_kept_percent": 89, "on_the_dopant_percent": 0.9}, "free_electrons": {"with_the_dopant": {"fermi_level_above_the_conduction_edge_eV": 1.471, "fermi_level_above_the_valence_edge_eV": 2.581, "absorption_edge's_rise_eV": 1.517, "optical_mass_in_electron_masses": 0.474, "unscreened_plasma_energy_eV": 1.79}, "undoped_in_a_uniform_background": {"gap_change_eV": -0.033, "fermi_level_above_the_conduction_edge_eV": 1.508, "absorption_edge's_rise_eV": 1.532, "optical_mass_in_electron_masses": 0.469, "unscreened_plasma_energy_eV": 1.8}, "undoped_with_rigid_bands": {"fermi_level_above_the_conduction_edge_eV": 1.498, "absorption_edge's_rise_eV": 1.555, "optical_mass_in_electron_masses": 0.469, "optical_mass_by_axis": {"across c": 0.48, "along c": 0.449}, "unscreened_plasma_energy_eV": 1.8, "states_at_the_fermi_level_per_eV_cm3": 2.2e+21}, "rigid_bands'_change_with_spin_orbit_coupling": {"fermi_level's_depth_eV": 0.001, "optical_mass_percent": 0}}, "band_at_the_fermi_surface": {"slope_over_the_undoped_band's": 0.99, "with_only_the_seven_nearest_put_down_to_the_array": 0.98, "with_the_array's_own_slowing": 0.97, "weight_kept_percent": 95, "on_the_dopant_percent": 2.5, "mostly_in_its_shell": "p", "on_the_replaced_atom_when_undoped_percent": 3.4}, "scattering_potential_for_electrons_eV_ang3": 9.0}, "TASK, a meta-GGA made for band gaps": {"k_mesh": "6×6×6, shifted off Γ", "spin": "It was run without spin.", "outcome": "Each dopant gives 1 free electron to the host's conduction band, or 1.1×10²¹ cm⁻³.", "undoped_gap_eV": 2.083, "gap_change_eV": -0.072, "conduction_edge": {"shift_eV": -0.111, "weight_kept_percent": 97, "on_the_dopant_percent": 1.2}, "valence_edge": {"shift_eV": -0.039, "weight_kept_percent": 89, "on_the_dopant_percent": 0.8}, "free_electrons": {"with_the_dopant": {"fermi_level_above_the_conduction_edge_eV": 1.336, "fermi_level_above_the_valence_edge_eV": 3.346, "absorption_edge's_rise_eV": 1.315, "optical_mass_in_electron_masses": 0.474, "unscreened_plasma_energy_eV": 1.79}, "undoped_in_a_uniform_background": {"gap_change_eV": -0.087, "fermi_level_above_the_conduction_edge_eV": 1.375, "absorption_edge's_rise_eV": 1.339, "optical_mass_in_electron_masses": 0.468, "unscreened_plasma_energy_eV": 1.8}, "undoped_with_rigid_bands": {"fermi_level_above_the_conduction_edge_eV": 1.351, "absorption_edge's_rise_eV": 1.403, "optical_mass_in_electron_masses": 0.473, "optical_mass_by_axis": {"across c": 0.491, "along c": 0.44}, "unscreened_plasma_energy_eV": 1.79, "states_at_the_fermi_level_per_eV_cm3": 2.2e+21}}, "band_at_the_fermi_surface": {"slope_over_the_undoped_band's": 1.0, "with_only_the_seven_nearest_put_down_to_the_array": 0.99, "with_the_array's_own_slowing": 0.97, "weight_kept_percent": 94, "on_the_dopant_percent": 2.1, "mostly_in_its_shell": "p", "on_the_replaced_atom_when_undoped_percent": 3.0}, "scattering_potential_for_electrons_eV_ang3": 36.0}, "LAK, a meta-GGA made for gaps and bonding": {"k_mesh": "6×6×6, shifted off Γ", "spin": "It was run without spin.", "outcome": "Each dopant gives 1 free electron to the host's conduction band, or 1.1×10²¹ cm⁻³.", "undoped_gap_eV": 1.469, "gap_change_eV": 0.001, "conduction_edge": {"shift_eV": -0.044, "weight_kept_percent": 98, "on_the_dopant_percent": 1.6}, "valence_edge": {"shift_eV": -0.045, "weight_kept_percent": 89, "on_the_dopant_percent": 0.8}, "free_electrons": {"with_the_dopant": {"fermi_level_above_the_conduction_edge_eV": 1.39, "fermi_level_above_the_valence_edge_eV": 2.86, "absorption_edge's_rise_eV": 1.472, "optical_mass_in_electron_masses": 0.478, "unscreened_plasma_energy_eV": 1.78}, "undoped_in_a_uniform_background": {"gap_change_eV": -0.008, "fermi_level_above_the_conduction_edge_eV": 1.422, "absorption_edge's_rise_eV": 1.495, "optical_mass_in_electron_masses": 0.471, "unscreened_plasma_energy_eV": 1.79}, "undoped_with_rigid_bands": {"fermi_level_above_the_conduction_edge_eV": 1.42, "absorption_edge's_rise_eV": 1.501, "optical_mass_in_electron_masses": 0.47, "optical_mass_by_axis": {"across c": 0.481, "along c": 0.451}, "unscreened_plasma_energy_eV": 1.8, "states_at_the_fermi_level_per_eV_cm3": 2.1e+21}}, "band_at_the_fermi_surface": {"slope_over_the_undoped_band's": 0.99, "with_only_the_seven_nearest_put_down_to_the_array": 0.98, "with_the_array's_own_slowing": 0.97, "weight_kept_percent": 95, "on_the_dopant_percent": 2.5, "mostly_in_its_shell": "p", "on_the_replaced_atom_when_undoped_percent": 3.3}, "scattering_potential_for_electrons_eV_ang3": 20.0}, "agreement": "The methods agree on the number of free carriers. At the undoped lattice the gap narrows in HSE06, r²SCAN and TASK, and changes by no more than 0.01 eV in LAK. Against the rigid bands', the optical mass changes by no more than 8% in HSE06, r²SCAN, TASK and LAK."}, "run_times": ["PBEsol relaxation of a doped cell in VASP, 6 runs (72 atoms): 420 to 996 s each on 16 vCPUs (AMD EPYC, Intel Xeon).", "r²SCAN relaxation of a doped cell in VASP, 2 runs (72 atoms): 2,568 to 2,801 s each on 32 vCPUs (AMD EPYC).", "r²SCAN relaxation of a doped cell in VASP (32 atoms): 627 s on 16 vCPUs (Intel Xeon).", "r²SCAN bands of the doped cell in VASP (32 atoms): 565 s on 32 vCPUs (Intel Xeon).", "r²SCAN stress of the doped cell in VASP (32 atoms): 766 s on 16 vCPUs (Intel Xeon).", "r²SCAN stress of the undoped cell in VASP (32 atoms): 747 s on 16 vCPUs (AMD EPYC).", "r²SCAN bands of the undoped cell in VASP (32 atoms): 385 s on 32 vCPUs (AMD EPYC).", "r²SCAN bands of the undoped cell with carriers in a uniform background in VASP (32 atoms): 403 s on 32 vCPUs (AMD EPYC).", "TASK bands of the doped cell in VASP (32 atoms): 443 s on 32 vCPUs (AMD EPYC).", "TASK bands of the undoped cell in VASP (32 atoms): 363 s on 32 vCPUs (Intel Xeon).", "TASK bands of the undoped cell with carriers in a uniform background in VASP (32 atoms): 310 s on 32 vCPUs (AMD EPYC).", "LAK bands of the doped cell in VASP (32 atoms): 430 s on 32 vCPUs (Intel Xeon).", "LAK bands of the undoped cell in VASP (32 atoms): 450 s on 32 vCPUs (AMD EPYC).", "LAK bands of the undoped cell with carriers in a uniform background in VASP (32 atoms): 341 s on 32 vCPUs (Intel Xeon).", "HSE06 bands of the doped cell in VASP (32 atoms): 967 s on 32 vCPUs (AMD EPYC).", "HSE06 bands of the undoped cell in VASP (32 atoms): 1,038 s on 32 vCPUs (Intel Xeon).", "HSE06 bands of the undoped cell with carriers in a uniform background in VASP (32 atoms): 876 s on 32 vCPUs (AMD EPYC)."]}